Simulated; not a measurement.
{"formula": "NiScTeO6", "space_group": "P4_2nm", "property": "band gap and magnetic moments under pressure", "method": {"name": "r²SCAN+U (U = 2.4 eV on Ni), from cells of slightly less and more volume with the shape and atoms relaxed, at 0 K", "program": "dft", "known_error": "In our tests of r²SCAN on nine mostly stiff crystals without moments, the gap's dE/d ln V was on average 1.0 eV from the measured one and its dE/dP 7 meV per GPa, though a soft crystal's error per GPa can be many times that, and those tests say nothing of a magnet's slopes."}, "notes": ["The slopes leave out spin–orbit coupling, which can change them.", "The remaining notes are on the crystal's structure and ground state.", "In our tests on oxides, the gap in r²SCAN with a U missed measured ones by 0.5 eV on average, and was about as often too wide as too narrow.", "r²SCAN+U can choose the wrong magnetic order, or give one to a crystal that really has none."], "caution": "The crystal's structure or ground state is in some doubt; see the notes after the results.", "values": {"gap_slope_with_pressure_meV_per_GPa": 32.6, "gap_slope_with_log_volume_eV": -5.25, "least_direct_gap_slope_with_log_volume_eV": -4.85, "log_moment_slope_with_log_volume": 2.85, "hydrostatic_bulk_modulus_GPa": 161}, "structure": {"cell": {"a": 4.691, "c": 9.043}, "sites": [["Ni", "2a", 0, 0, 0], ["Sc", "2a", 0, 0, 0.3303], ["Te", "2a", 0, 0, 0.6648], ["O", "4c", 0.1815, 0.1815, 0.8337], ["O", "4c", 0.1949, 0.1949, 0.5119], ["O", "4c", 0.2046, 0.2046, 0.1621]], "relaxed_in": "r²SCAN+U (U = 2.4 eV on Ni)", "starting_structure": "a calculated one from the Alexandria database"}, "ground_state": {"method": "r²SCAN+U", "program": "dft", "energy_above_hull_meV_per_atom": 93, "band_gap_eV": 0.39, "band_gap_with_spin_orbit_eV": 0.39, "magnetic_order": "antiferromagnetic"}, "notes_on_the_results": {"notes": ["With 1% less and more volume (steps of 0.01 in ln V), and the shape and atoms relaxed, in the same magnetic order, the pressure changes by +1.65 and −1.56 GPa, which is a bulk modulus of 161 GPa. Each 1% of volume changes a by 0.45% and c by 0.11%.", "The r²SCAN+U gap changes by +54 meV when squeezed and by −51 meV when stretched, so dE/d ln V is −5.25 eV and dE/dP is 32.6 meV per GPa.", "The least direct gap changes by +50 meV when squeezed and by −47 meV when stretched, so its dE/d ln V is −4.85 eV and its dE/dP is 30.2 meV per GPa.", "The integral of the spin density's size, which is 0.17 μB per atom, changes by −2.77% when squeezed and by +2.93% when stretched, so d ln m/d ln V is 2.85.", "The remaining notes are on the crystal's structure and ground state.", "In its magnetic order, a distortion strains the crystal by up to 0.9% and shifts atoms by up to 0.05 Å, which is averaged out in the structure that is given.", "The ground state's band edges weren't searched for again with spin–orbit coupling, so its gap with that may be too wide."]}, "run_times": {"this_property": ["r²SCAN+U relaxation in a fixed cell, 9 runs (36 atoms, 96 k-points, spin-polarised): from 2.1 min (4 steps) to 4.3 min (8 steps) on 16 vCPUs, summing to 27 min.", "r²SCAN+U single point with band energies, 3 runs (36 atoms, 96 k-points, bands at 69 k-points, spin-polarised): 2.2 to 2.7 min each on 16 vCPUs (AMD EPYC), summing to 7.5 min.", "Together these used 9.3 vCPU-hours."]}}